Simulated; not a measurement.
{"formula": "ScN", "space_group": "Fm-3m", "property": "point defect", "of": {"defect": "interstitial H"}, "method": {"name": "r²SCAN supercell at one k-point, searched from several starting structures in PBEsol, corrected for its size, and set against HSE06's band edges, with the energies of the states that are stable or nearly so from a larger supercell of 128 atoms", "program": "VASP 6.6.1, with our DFT code for the band edges and the permittivity, and pydefect 0.10.1 for the correction", "known_error": "Hydrogen's levels were 0.07 eV from measured ones on average in eight semiconductors; formation energies were 0.5 eV off for Schottky and Frenkel pairs, nearly all in halides, and a like calculation of neutral oxygen vacancies was 0.8 eV off; those tests had no larger supercell."}, "notes": ["Charges from +1 to −1 were calculated, in a supercell of 54 atoms whose images lie 9.5 Å apart. There, at one mean-value k-point, away from Γ, VASP relaxed nine defect structures with PBEsol, and then, with r²SCAN, the best at each charge that the defect held. A relaxation stops, often at its first step in the second functional, once it is predicted to gain under 4 meV more in the first or 8 meV in the second, and that gain is counted. One that runs out of steps may have up to 50 meV left. The size correction (after Kumagai and Oba) uses a static permittivity of 50.", "H₂ is taken as no richer than at 1000 K and 1 bar, and all else is at 0 K.", "Only the nearest neighbours are listed, so longer bonds may be left out."], "caution": "Some of these results are doubtful; see the notes after them.", "values": {"host_band_gap_eV": 0.92, "stable_charges": [1, 0], "transition_levels": [{"charges": "+1/0", "above_valence_band_eV": 0.92, "below_conduction_band_eV": 0.0, "kind": "shallow donor"}], "formation_energy_with_fermi_level_at_valence_band_top_eV": {"+1": 0.73, "0": 1.65}, "formation_energy_with_fermi_level_in_mid_gap_eV": 1.19, "growth_for_these_energies": {"favours_the_defect": "most", "chemical_potentials_from_elements_at_0_K_eV": {"H": -0.71}, "in_equilibrium_with": ["H₂ gas at 1000 K and 1 bar"]}}, "structure": {"cell": {"a": 4.498}, "sites": [["Sc", "4a", 0, 0, 0], ["N", "4b", 0.5, 0.5, 0.5]], "relaxed_in": "r²SCAN", "starting_structure": "a measured one from the Crystallography Open Database"}, "ground_state": {"method": "r²SCAN", "program": "our DFT code", "energy_above_hull_meV_per_atom": 0, "magnetic_order": "none"}, "notes_on_the_results": {"notes": ["Aligned by the mean electrostatic potential, HSE06's valence-band top lies 0.38 eV below r²SCAN's, and its conduction-band bottom 0.22 eV above r²SCAN's, whose gap is 0.32 eV with the supercell's settings. Unless it is said below, a deep level stays put while those edges move, so its depth changes by that edge's shift.", "With r²SCAN, VASP also relaxed the states that are stable or nearly so in a larger supercell, of 128 atoms whose images lie 12.7 Å apart, and corrected them likewise. That changed their energies by −0.05 eV at +1. The results include those changes, while the structures and any other state's energy are the first cell's. Counting from the valence-band top, the first cell alone gave (+1/0) shallow, under 0.01 eV from the conduction-band bottom by a hydrogen-like model.", "The level (+1/0) is shallow: no deeper state of its electron was found by a search that began in PBEsol, and a hydrogen-like model with a calculated band mass of 0.25 free-electron masses binds it by under 0.01 eV.", "At a charge of +1, it has 1 N at 1.02 Å.", "With the Fermi level at the valence-band top, the formation energy is 4.03 eV at a charge of −1. By these runs that charge is never stable, and in a larger cell the defect may not keep it.", "The remaining notes are on the crystal's structure and ground state.", "In r²SCAN, a gap as narrow as this crystal's is often half the real one, or less."]}, "run_times": {"this_property": ["Our DFT code, r²SCAN single point (2 atoms, 7×7×7 k-mesh): 4 s on 4 vCPUs (AMD EPYC).", "Our DFT code, HSE06 single point with band energies (2 atoms, 9×9×9 k-mesh, bands at 1 k-point): 7 s on 16 vCPUs (AMD EPYC).", "Our DFT code, r²SCAN single point with band energies (2 atoms, 9×9×9 k-mesh, bands at 4 k-points): 3 s on 4 vCPUs (AMD EPYC).", "Our DFT code, r²SCAN DFPT Γ-point phonons, permittivity and Born charges with their ground state (2 atoms, 10×10×10 k-mesh, 14×14×14 k-mesh for the density and further k-points of its own for the field's response): 13 s on 4 vCPUs (AMD EPYC).", "pydefect, finite-size charge corrections, 10 runs: 2 to 3 s each on 4 vCPUs (AMD EPYC), summing to 28 s.", "Its runs, timed or not, include those on the perfect crystal, and any on an element, but not those behind its hull of competing phases."]}}